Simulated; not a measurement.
{"formula": "CaAuO2", "space_group": "C2/m", "property": "spin–orbit splittings at the band edges", "method": {"name": "r²SCAN with spin–orbit coupling", "program": "dft", "known_error": "In our tests on 11 semiconductors with no atom heavier than tellurium, r²SCAN's split-off energies were typically 5% under the measured ones (in Carrier and Wei, arXiv:cond-mat/0403409), while its gaps are usually too narrow, and its spin splittings have had only one test against measurement (Sakano et al., arXiv:1205.3005)."}, "notes": ["The bands, and so the gap, were made self-consistent with spin–orbit coupling, with no atom moved.", "The crystal has an inversion, which with time reversal keeps every level twofold, so no band's spins are split.", "Coordinates of k are in the reciprocal axes of the conventional cell.", "The remaining notes are on the crystal's structure and ground state.", "In our tests on compounds of Rh, Ir, Pd, Pt or Au with oxygen or a halogen, the gap in r²SCAN was typically 30 to 50% narrower than HSE06's, which may itself be too wide."], "values": {"r²SCAN_gap_without_the_coupling_eV": 1.59, "r²SCAN_gap_with_the_coupling_eV": 1.55, "valence_top_at": "near k = (0.15, 0.6, −0.44)", "conduction_bottom_at": "zone-boundary point k = (0.5, 0.5, 0.5)", "valence_spin_splitting_meV": 0, "valence_spin_splitting_coefficient_α_eV_Å": 0, "conduction_spin_splitting_meV": 0, "conduction_spin_splitting_coefficient_α_eV_Å": 0}, "structure": {"cell": {"a": 6.838, "b": 9.552, "c": 3.443, "beta": 89.82}, "sites": [["Ca", "4e", 0.25, 0.25, 0], ["Au", "2c", 0, 0, 0.5], ["Au", "2d", 0, 0.5, 0.5], ["O", "4h", 0, 0.213, 0.5], ["O", "4i", 0.2497, 0, 0.8154]], "relaxed_in": "r²SCAN", "starting_structure": "a calculated one from the Alexandria database"}, "ground_state": {"method": "r²SCAN", "program": "dft", "energy_above_hull_meV_per_atom": 84, "magnetic_order": "none"}, "notes_on_the_results": {"notes": ["Without the coupling, neither edge is a threefold level that lies clear of the other bands, so no split-off energy is given."]}, "run_times": {"this_property": ["r²SCAN+SOC single point with band energies (8 atoms, 96 k-points, with a search for the band edges over many further k-points): 10 s on 16 vCPUs (AMD EPYC)."]}}